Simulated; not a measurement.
{"formula": "RbCaF3", "space_group": "Pm-3m", "property": "relaxed structure and ground state", "method": {"name": "r²SCAN+D3", "program": "dft", "in_general": "The crystal is relaxed with density functional theory in a plane-wave PAW code, using r²SCAN+D3, with spin. That is r²SCAN, a meta-GGA functional, with the D3(BJ) correction for dispersion forces. DFT starts from a learned potential's guess (PET-MAD or PET-OMat) where that lies near the starting structure, and from the starting structure too where the guess goes far. A few collinear magnetic orders are tried wherever a moment survives, and the relaxation keeps the starting symmetry unless such an order lowers it. All this is at 0 K, for perfectly ordered crystals, without zero-point energy, spin–orbit coupling or a Hubbard U. D3 adds an attraction between pairs of atoms, whose strength goes by their elements and their numbers of neighbours. It is used with Becke–Johnson damping and without its three-body term. D4 has one, but its pair terms differ too, since they depend on charges and have other fitted numbers. In the binding between layers, chains or molecules, that difference outweighed the triples in about half of 38 crystals that we compared. For some elements the pairs' strength can change abruptly with the number of neighbours, which put steps of up to 75 meV per atom in the energies of their measured crystals as we scaled the cells. Such steps turned up with Cr, Mn, Fe, Co, Ni, Ge, Mo, Tc, Ru, Pd, In, Sn, W, Re, Tl and Pb, though seldom with some of them."}, "structure": {"cell": {"a": 4.432}, "sites": [["Rb", "1a", 0, 0, 0], ["Ca", "1b", 0.5, 0.5, 0.5], ["F", "3c", 0, 0.5, 0.5]], "relaxed_in": "r²SCAN+D3", "starting_structure": "a measured one from the Crystallography Open Database", "before_relaxation": {"space_group": "Pm-3m", "cell": {"a": 4.445}, "sites": [["Rb", "1a", 0, 0, 0], ["Ca", "1b", 0.5, 0.5, 0.5], ["F", "3c", 0, 0.5, 0.5]]}}, "values": {"volume_Å3_per_atom": 17.41, "density_g_per_cm3": 3.48, "formation_energy_eV_per_atom": -3.759, "band_gap_eV": 7.5, "least_direct_gap_eV": 7.62, "magnetic_order": "none"}, "measured": ["Measured at an unlisted temperature: a = 4.445 Å (Journal of Physics C 14, 1713, 1981; COD 1530112). The relaxed volume is 0.9% smaller."], "notes_on_the_results": {"notes": ["Relaxed RbCaF₃: space group Pm-3m, 5 atoms in the primitive cell, 17.41 Å³ per atom, 3.48 g/cm³", "Neighbours: Rb has 12 F at 3.13 Å [RbF₁₂ cuboctahedron]. Ca has 6 F at 2.22 Å [CaF₆ octahedron]. F has 2 Ca at 2.22 Å (180° apart) and 4 Rb at 3.13 Å. The shortest Rb–Ca distance is 3.84 Å.", "Formation energy: −3.759 eV per atom, from bcc Rb (space group Im-3m), fcc Ca (space group Fm-3m) and F₂ molecules.", "Magnetism: no moments survive from a start with parallel spins.", "Band gap (r²SCAN+D3): 7.50 eV, indirect, from R to Γ. The least direct gap is 7.62 eV, at Γ."]}, "run_times": {"this_calculation": ["r²SCAN+D3 single point, 2 runs (5 atoms): 3 s (5×5×5 k-mesh, spin-polarised) and 3 s (500 k-points) on 4 vCPUs (Intel Xeon).", "r²SCAN+D3 relaxation (5 atoms, 5×5×5 k-mesh, 4 steps): 4 s on 4 vCPUs (Intel Xeon).", "r²SCAN+D3 single point with band energies, 2 runs (5 atoms, 5×5×5 k-mesh): 3 s (bands at 4 k-points) and 4 s (bands at 49 k-points) on 4 vCPUs (Intel Xeon).", "s-dftd3, D3 dispersion energies at several volumes (5 atoms): 1 s on 4 vCPUs (AMD EPYC).", "Together these used 72 vCPU-seconds."]}}